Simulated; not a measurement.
{"formula": "Ca3AgGa", "space_group": "Cmcm", "property": "orbital make-up of the electronic states", "method": {"name": "r²SCAN, with Löwdin's projections of the states", "program": "our DFT code", "known_error": "In our tests on 61 crystals, our DFT code and VASP agreed within 0.05 eV on a centre and 1 point on a share nine times in ten, but another choice of orbitals often changes a share by 10 to 60% of itself, and typically moves a centre by 0.1 eV, or by 0.3 for an early metal's d and 0.7 for a metal's p."}, "notes": ["Our DFT code projects the states on free atoms' orbitals, made orthogonal by Löwdin's method, and our own script averages over energy, so counts and shares are approximate.", "A shell's centre is the mean energy of the middle 80% of its filled states, over all its element's atoms, and its marks are the means around their 10% and 90% points. Its count includes its share of the bonds, so a formally empty shell has one too.", "Energies are from the Fermi level, and states are counted down to −12 eV, or −17 for Ga 4s and Ga 4p. A shell may have gaps between its marks, so its centre is a mean and needn't be a level. Weight in a distant band can pull a mark far out, and the centre too.", "Densities of states are of both spins, and are converged to about 5%, except beside narrow peaks and in dips. Those at the Fermi level are averaged over about 0.1 eV, so beside a steep edge they take in its tail.", "The rest of the states lies in shells that aren't named, such as most elements' outer s, or in no orbital, as between the atoms. Most metals' empty p shells aren't projected on, so their neighbours' counts and shares take in part of that weight.", "The empty d shell of Ca is projected on for the shares, and not for the counts.", "The d shell of Ca is wide enough to take in part of the neighbours' states, so its weight at the Fermi level can be too high."], "structure": {"cell": {"a": 5.237, "b": 20.585, "c": 5.227}, "sites": [["Ca", "4c", 0, 0.0751, 0.25], ["Ca", "4c", 0, 0.2492, 0.25], ["Ca", "4c", 0, 0.4231, 0.25], ["Ag", "4c", 0, 0.6615, 0.25], ["Ga", "4c", 0, 0.8415, 0.25]], "relaxed_in": "r²SCAN", "starting_structure": "a calculated one from the Alexandria database"}, "values": {"filled_shells": {"Ag 4d": {"electrons_per_atom": 9.9, "centre_eV": -4.87, "lower_mark_eV": -4.9, "upper_mark_eV": -4.7}, "Ga 4s": {"electrons_per_atom": 1.7, "centre_eV": -5.75, "lower_mark_eV": -6.5, "upper_mark_eV": -2.7}, "Ga 4p": {"electrons_per_atom": 3.4, "centre_eV": -1.18, "lower_mark_eV": -3.3, "upper_mark_eV": -0.3}}, "states_at_the_fermi_level_per_eV_per_atom": 0.65, "mean_states_per_eV_per_atom_in_ranges_from_the_fermi_level": {"−1.5 to 0 eV": 0.62, "−0.3 to 0 eV": 0.63, "0 to 0.3 eV": 0.61, "0 to 1.5 eV": 0.58}, "shares_at_the_fermi_level_percent": {"Ca 3d": 48, "Ga 4p": 27, "Ag 4d": 2, "Ga 4s": 1, "the rest": 22}, "states_at_the_fermi_level_per_eV_per_atom_of_its_element": {"Ca 3d": 0.52, "Ag 4d": 0.06, "Ga 4s": 0.018, "Ga 4p": 0.88}}, "ground_state": {"method": "r²SCAN", "program": "our DFT code", "energy_above_hull_meV_per_atom": 44, "magnetic_order": "none"}, "notes_on_the_results": {"notes": ["Within 1.5 eV of the Fermi level the density of states, per eV and atom and averaged over about 0.1 eV, is highest (0.88) at the upper end of that range. Within 1.5 eV of the Fermi level it is lowest (0.31) at +0.60 eV."]}, "run_times": {"this_property": ["Our DFT code, r²SCAN single point with density of states, 2 runs (10 atoms, 7×7×7 k-mesh, 13×13×13 k-mesh for the density of states): 42 to 46 s each on 16 vCPUs (AMD EPYC).", "Of these, the runs added for the analysis of the shells (methods run: r²SCAN) used 11 vCPU-minutes.", "Of these, the runs added for the analysis of the Fermi level (methods run: r²SCAN) used 12 vCPU-minutes.", "A calculation may also rest on runs that weren't added for it."]}}